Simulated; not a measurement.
{"formula": "WIr3Ga2", "space_group": "P4/mmm", "property": "Mössbauer parameters", "of": {"nucleus": "193Ir"}, "method": {"name": "r²SCAN", "program": "dft", "known_error": "These runs use's own PAW data, which differ from the ground state's."}, "notes": ["Spin–orbit coupling is left out, which can move the gradients at and beside W and Ir. In our tests it moved some heavy elements' by next to nothing, and Bi's in Bi₂Se₃ by over half."], "structure": {"cell": {"a": 2.853, "c": 10.463}, "sites": [["W", "1a", 0, 0, 0], ["Ir", "1d", 0.5, 0.5, 0.5], ["Ir", "2h", 0.5, 0.5, 0.1771], ["Ga", "2g", 0, 0, 0.3415]], "relaxed_in": "r²SCAN", "starting_structure": "a calculated one from the Alexandria database"}, "values": {"sites": {"Ir1": {"isomer_shift_mm_per_s": -0.92, "quadrupole_splitting_mm_per_s": 3.28, "Vzz_1e21_V_per_m2": 21.3, "asymmetry": 0, "Vzz_axis": "along c"}, "Ir2": {"isomer_shift_mm_per_s": 0.1, "quadrupole_splitting_mm_per_s": 1.47, "Vzz_1e21_V_per_m2": 9.52, "asymmetry": 0, "Vzz_axis": "along c"}}, "mean_isomer_shift_mm_per_s": -0.24}, "ground_state": {"method": "r²SCAN", "program": "dft", "energy_above_hull_meV_per_atom": 52, "magnetic_order": "none"}, "notes_on_the_results": {"notes": ["The parameters are for atoms at rest. Velocities are for the γ ray of 73 keV. The splitting has the sign of eQVzz, for the ground level's tabulated quadrupole moment Q of +751 mb (Stone, IAEA, INDC(NDS)-0833, 2021). A site's number counts its element's sites in the structure's order.", "By Löwdin's projections in the DFT code, Ir1's d orbitals hold 8.16 electrons, and dxy + dx²−y² − (dxz + dyz)/2 − dz² is −0.04, with z along the axis of Vzz; Ir2's d orbitals hold 8.00 electrons, and dxy + dx²−y² − (dxz + dyz)/2 − dz² is −0.04, with z along the axis of Vzz. These counts move charge from anions to cations, so they compare only between sites with like neighbours, and to about 0.03 electron. A positive imbalance makes Vzz more positive, but uneven p orbitals, which aren't counted, often outweigh it.", "The isomer shift is against Ir metal, from the density at the nucleus by a straight line that is fitted to the measured shifts of 7 sites. So few sites make the known error itself unsure, and five of them are complex ions, which we calculated in salts of our own choice."]}, "run_times": {"this_property": ["r²SCAN single point with electric field gradients (6 atoms, 4,608 k-points): 39 s on 4 vCPUs (Intel Xeon).", "r²SCAN single point with electric field gradients on a coarser k-mesh as a check (6 atoms, 2,166 k-points): 34 s on 4 vCPUs (Intel Xeon).", "r²SCAN single point (6 atoms, 1,014 k-points): 17 s on 4 vCPUs (AMD EPYC).", "Together these used 6.0 vCPU-minutes."]}}